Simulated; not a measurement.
{"formula": "K2Cu3RhF12", "space_group": "P-1", "property": "relaxed structure and formation energy", "method": {"name": "r²SCAN+U (U = 3 eV on Cu)", "program": "dft", "known_error": "On oxides, oxysalts and halides of mono- and divalent Cu in our tests, each left out of the fit of its elements' energies, it missed measured formation enthalpies by 0.02 eV per atom on average. Its competing phases and elements may have used any of our builds. Put on one zero, their energies agreed within 0.13 meV per atom in nine of ten, but about one magnetic run in fifty ended in another state."}, "notes": ["The hull is built from a list of measured and predicted phases of these elements, in the same method. Most of those were relaxed by a learned potential and then loosely by DFT, which in a few left the potential's cell as it was.", "The energies of the metals with a U, and of O₂, F₂ and Cl₂, each have a shift that is fitted to measured formation enthalpies.", "A label such as Cu1 counts that element's sites, in the structure's order.", "The formation energy is relative to bcc K, Cu's fitted energy, fcc Rh and F₂'s fitted energy.", "Our list of phases has no other structure of this formula, so none was compared.", "The calculation leaves out spin–orbit coupling, which is strong on Rh, and can change or remove the moments, and with them the order and any gap.", "r²SCAN+U can choose the wrong magnetic order, or give one to a crystal that really has none.", "Where Cu is beyond divalent, the gap and the moments can be false: r²SCAN with a U gave both to LaCuO₃, whose films are paramagnetic metals (Wang et al., arXiv:2504.07369, 2025).", "With a U, an order of the d orbitals can distort a crystal far more than it really does."], "caution": "Some of these results are doubtful; see the notes after them.", "structure": {"cell": {"a": 6.429, "b": 7.012, "c": 7.676, "alpha": 63.18, "beta": 66.14, "gamma": 62.92}, "sites": [["K", "2i", 0.4445, 0.3694, 0.2858], ["Cu", "1a", 0, 0, 0], ["Cu", "1c", 0, 0.5, 0], ["Cu", "1d", 0.5, 0, 0], ["Rh", "1b", 0, 0, 0.5], ["F", "2i", 0.1114, 0.6831, 0.0451], ["F", "2i", 0.1126, 0.6803, 0.6643], ["F", "2i", 0.1668, 0.9079, 0.2646], ["F", "2i", 0.2817, 0.0284, 0.4909], ["F", "2i", 0.3179, 0.0041, 0.855], ["F", "2i", 0.3319, 0.3108, 0.9723]], "relaxed_in": "r²SCAN+U (U = 3 eV on Cu)", "before_relaxation": {"source": "a calculated one from the Alexandria database", "space_group": "R-3m", "cell": {"a": 7.093, "c": 19.232}, "sites": [["K", "6c", 0, 0, 0.3903], ["Cu", "9d", 0.5, 0, 0.5], ["Rh", "3a", 0, 0, 0], ["F", "18h", 0.135, 0.865, 0.1896], ["F", "18h", 0.1357, 0.8643, 0.9454]]}}, "values": {"formation_energy_eV_per_atom": -2.16, "energy_above_hull_meV_per_atom": 15, "band_gap_eV": 0.53, "gap_is_direct": false, "least_direct_gap_eV": 0.56, "density_g_per_cm3": 3.74, "volume_Å3_per_atom": 14.79, "magnetic_order": "ferrimagnetic", "kind_of_order_is_decided_in_this_method": false, "net_moment_μB_per_formula_unit": 2.0, "dimensions_of_bonding": 3, "is_polar": false, "nearest_neighbours_Å": {"Rh–F": 1.88, "Cu–F": 1.89, "K–F": 2.62}, "neighbours": {"K": "9 F at 2.62 to 3.32 Å [1 more F at 3.61 Å]", "Cu1, Cu2 and Cu3": "6 F (4 at 1.89 to 1.93 and 2 at 2.27 to 2.38 Å) [CuF₆ octahedron, uneven bonds, angles 79 to 101°]", "Rh": "6 F (2 at 1.88, 2 at 1.92 and 2 at 1.96 Å) [RhF₆ octahedron]", "F1 and F6": "2 Cu at 1.89 to 1.93 Å (132 to 135° apart) and 2 K at 2.76 to 3.01 Å", "F2": "1 Rh at 1.96 Å, 1 Cu at 2.27 Å (Rh–F–Cu 131°) and 1 K at 2.87 Å", "F3": "1 Rh at 1.92 Å, 2 Cu at 2.38 Å and 1 K at 3.32 Å", "F4": "1 Rh at 1.88 Å and 2 K at 2.62 and 2.73 Å", "F5": "2 Cu at 1.90 Å (116° apart) and 1 K at 2.82 Å"}, "shortest_distances_of_other_pairs_Å": {"Cu–Cu": 3.21, "K–Cu": 3.64, "K–K": 3.81, "K–Rh": 3.83, "Cu–Rh": 3.84}, "lowest_mixture_of_other_formulas": [{"formula": "CuF2", "space_group": "P2_1/c", "share_of_atoms": 0.5, "formation_energy_eV_per_atom": -1.878, "structure_is_from": "the Materials Project"}, {"formula": "K2RhF6", "space_group": "P-3m1", "share_of_atoms": 0.5, "formation_energy_eV_per_atom": -2.471, "structure_is_from": "the Materials Project"}], "energy_above_that_mixture_meV_per_atom": 15}, "notes_on_the_results": {"notes": ["DFT reaches this structure both by itself and after a learned potential has taken the relaxation's first steps. No distortion of lower symmetry was looked for, except any that an order of spins or orbitals brings, so the crystal may be unstable against one.", "The crystal's relaxation began in space group R-3m with 18 atoms in the primitive cell, and didn't keep that symmetry.", "Through their 6 F, Cu1 and Cu3 each share edges with 2 Cu, and corners with 2 Cu (Cu–F–Cu 132 to 135°) and 2 Rh. Through its 6 F, Cu2 shares corners with 4 Cu (Cu–F–Cu 132 to 135°) and 2 Rh. Through its 6 F, Rh shares corners with 6 Cu. That count leaves out K.", "The magnetic order is undecided, since the states that were compared may fill their orbitals differently.", "Against the structure on which the magnetic orders were first compared, the lowest one's relaxation strains the crystal by up to 6.2% and shifts atoms by up to 1.40 Å.", "Occupations of the d shells' natural orbitals, out of 1 for each spin, with U = 3 eV on Cu: Cu1, majority 1.00 × 2, 0.99 × 3 and minority 1.00 × 2, 0.99, 0.98, 0.23; Cu3, majority 1.00 × 2, 0.99 × 3 and minority 1.00 × 2, 0.99, 0.98, 0.23; Cu2, majority 1.00 × 2, 0.99 × 3 and minority 1.00 × 3, 0.99, 0.21.", "The electrons with a U may settle in several states, and this is the lowest that a search found in this cell. The orbitals with a U have less symmetry than the starting structure, and the atoms were free to follow.", "The band gap is indirect, from the zone-boundary point k = (0, 0.5, 0.5) to a point near k = (0.37, 0.25, 0.7). Both edges of the gap belong to the minority spin. The least direct gap within one spin lies at a point near k = (0.29, 0.63, 0.64). Here k is in the reciprocal axes of the conventional cell.", "The crystal has moments on Rh, which has no U, and in our tests on such compounds the gap in r²SCAN+U was typically a third of HSE06's."]}, "run_times": {"relaxation_and_ground_state": ["The learned potential PET-MAD, first guess at the structure, which DFT may not use (18 atoms): 9 s on 4 vCPUs (AMD EPYC).", "r²SCAN+U single point, 10 runs (18 atoms): from 5 s (50 k-points, light settings) to 24 s (50 k-points, spin-polarised) on 4 vCPUs, summing to 2.5 min.", "r²SCAN+U single point, 63 runs (spin-polarised): from 8 s (18 atoms, 48 k-points, light settings) to 2.5 min (36 atoms, 72 k-points) on 16 vCPUs, summing to 32 min.", "r²SCAN+U search for the lowest filling of the orbitals, 4 runs (spin-polarised, light settings): from 64 s (36 atoms, 6 k-points) to 5.3 min (18 atoms, 12 k-points) on 4 vCPUs, summing to 10 min.", "r²SCAN+U relaxation, 12 runs (spin-polarised): from 22 s (36 atoms, 36 k-points, 2 steps) to 11 min (36 atoms, 36 k-points, 14 steps) on 16 vCPUs, summing to 29 min.", "r²SCAN+U relaxation (18 atoms, 50 k-points, spin-polarised, 6 steps): 52 s on 16 vCPUs (Intel Xeon).", "r²SCAN+U single point, 4 runs (18 atoms, spin-polarised, light settings): from 15 s (50 k-points) to 1.9 min (108 k-points) on 4 vCPUs, summing to 5.7 min.", "r²SCAN+U single point, 2 runs (36 atoms, spin-polarised, light settings): 21 s (25 k-points) and 36 s (49 k-points) on 16 vCPUs.", "r²SCAN+U single point with band energies, 2 runs (18 atoms, 168 k-points, spin-polarised): 46 s (bands at 113 k-points) and 91 s (bands at 247 k-points) on 16 vCPUs (Intel Xeon).", "Together these used 19 vCPU-hours."]}}